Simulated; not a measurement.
{"formula": "Li5MnOF5", "space_group": "P-6m2", "property": "refractive index and optical absorption", "method": {"name": "r²SCAN+U by independent particles, moved to HSE06's gap, without excitons, local fields, phonons or spin–orbit coupling", "program": "dft", "known_error": "We have no test on magnets, and in our tests on 54 other crystals with direct gaps over 1.2 eV, it missed the refractive index measured below the gap by 3% on average."}, "notes": ["In a magnet one shift for all transitions is crude, and those within an ion's own shell, which colour many such crystals, are missing. Its magnetic order, with its orbitals, has less symmetry than the given structure, and so adds to any difference between polarisations. Domains, or warmth, would average that part out.", "The onsets share the error of HSE06's gap. In our tests on 44 magnetic insulators of 3d metals, HSE06 missed the measured gap, mostly an edge of absorption, by 0.7 eV on average, and was usually too wide.", "The remaining notes are on the crystal's structure and ground state.", "In our tests on five chlorides and bromides, the gap in r²SCAN with a U was up to 1.5 eV too narrow. We have tested no fluoride, whose gap may be several eV too narrow.", "r²SCAN+U can choose the wrong magnetic order, or give one to a crystal that really has none."], "caution": "Some of these results are doubtful; see the notes after them.", "values": {"refractive_index_at_long_wavelengths": 1.48, "electronic_permittivity": 2.18, "refractive_index_at_589_nm": 1.49, "refractive_index_at_589_nm_by_polarisation": {"across c": 1.52, "along c": 1.45}, "birefringence_at_long_wavelengths": 0.063, "birefringence_at_589_nm": 0.072, "abbe_number": 42, "onset_of_direct_absorption_at_1_per_μm_eV": 3.84, "onset_above_band_gap_eV": 0.27, "onset_of_direct_absorption_at_10_per_μm_eV": 6.23, "direct_absorption_at_589_nm_per_μm": 0, "efficiency_of_an_ideal_solar_cell_0.5_μm_thick_by_direct_absorption_percent": 0.2}, "structure": {"cell": {"a": 3.396, "c": 12.382}, "sites": [["Li", "1a", 0, 0, 0], ["Li", "2g", 0, 0, 0.3194], ["Li", "2h", "1/3", "2/3", 0.1573], ["Mn", "1d", "1/3", "2/3", 0.5], ["O", "1b", 0, 0, 0.5], ["F", "1c", "1/3", "2/3", 0], ["F", "2g", 0, 0, 0.1583], ["F", "2h", "1/3", "2/3", 0.3145]], "relaxed_in": "r²SCAN+U (U = 1.7 eV on Mn)", "starting_structure": "a calculated one from the Materials Project"}, "ground_state": {"method": "r²SCAN+U", "program": "dft", "energy_above_hull_meV_per_atom": 65, "magnetic_order": "antiferromagnetic"}, "notes_on_the_results": {"notes": ["Every transition is moved up by 0.99 eV, which makes the least direct gap 3.83 eV, as in HSE06. The band gap in HSE06 is 3.58 eV, and without phonons nothing is absorbed between the two.", "The transition across r²SCAN+U's least direct gap is weak: its Kane energy 2|p|²/m is 0.36 eV, as a mean over polarisations (0.55 across c and 0.00 along c). That is summed over the 2 transitions within about 0.03 eV of the lowest. No transition at that point up to 3.0 eV higher has a mean Kane energy of 1 eV.", "Some polarisation reaches 1 per μm at 3.83 eV, and at 5.92 eV all of them do, a spread of 2.09 eV. By axis, it is first reached at 3.83 eV across c and 5.92 eV along c.", "Up to 11 eV, the mean ε₂, smoothed by 0.1 eV, has peaks of 0.71 at 6.3 eV, 1.2 at 7.1 eV and 1.1 at 9.6 eV.", "The order of its spins splits polarisations that the given structure makes alike, so the spread of the onsets is unsure, and the birefringence may owe something to that order.", "The remaining notes are on the crystal's structure and ground state.", "The crystal's relaxation moved far from the starting structure.", "The crystal's relaxation began in space group P3m1 with 12 atoms in the primitive cell, and ended within 0.03 Å of the higher symmetry of space group P-6m2.", "A non-collinear magnetic order, of which none was calculated, is likely to be lower.", "In its magnetic order, a distortion strains the crystal by up to 0.4% and shifts atoms by up to 0.09 Å, which is averaged out in the structure that is given."]}, "run_times": {"this_property": ["HSE06 single point with band energies (48 atoms, 18 k-points, bands at 4 k-points, spin-polarised): 2.2 min on 16 vCPUs (Intel Xeon).", "r²SCAN+U single point with independent-particle optics (48 atoms, 144 k-points, 281 bands, k·p interpolation between the k-points, spin-polarised): 7.4 min on 16 vCPUs (Intel Xeon).", "r²SCAN+U single point with independent-particle optics (48 atoms, 144 k-points, 1 k-point for the optics, 88 empty bands, spin-polarised): 3.2 min on 16 vCPUs (Intel Xeon).", "Together these used 3.4 vCPU-hours."]}}